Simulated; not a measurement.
{"formula": "K3CeBr7", "space_group": "Cm", "property": "spin–orbit splittings at the band edges", "method": {"name": "r²SCAN with spin–orbit coupling", "program": "dft", "known_error": "In our tests on 11 semiconductors with no atom heavier than tellurium, r²SCAN's split-off energies were typically 5% under the measured ones (in Carrier and Wei, arXiv:cond-mat/0403409), while its gaps are usually too narrow, and its spin splittings have had only one test against measurement (Sakano et al., arXiv:1205.3005)."}, "notes": ["The bands, and so the gap, were made self-consistent with spin–orbit coupling, with no atom moved.", "Coordinates of k are in the reciprocal axes of the conventional cell.", "The remaining notes are on the crystal's structure and ground state.", "r²SCAN leaves the 4f electron of trivalent Ce at the Fermi level, which can make an insulator a metal. A partly filled 4f shell has several states in r²SCAN, and a calculation can end in one that is up to 0.1 eV per atom above the lowest."], "caution": "Some of these results are doubtful; see the notes after them.", "structure": {"cell": {"a": 11.169, "b": 10.112, "c": 8.549, "beta": 126.24}, "sites": [["K", "2a", 0, 0, 0], ["K", "4b", 0.0098, 0.2832, 0.6044], ["Ce", "2a", 0.5613, 0, 0.1585], ["Br", "2a", 0.3613, 0, 0.258], ["Br", "2a", 0.7068, 0, 0.9779], ["Br", "2a", 0.8708, 0, 0.5294], ["Br", "4b", 0.1233, 0.2388, 0.325], ["Br", "4b", 0.3618, 0.1773, 0.8448]], "relaxed_in": "r²SCAN+rVV10", "starting_structure": "a calculated one from the Alexandria database"}, "values": {"r²SCAN_gap_without_the_coupling_eV": 0.6, "r²SCAN_gap_with_the_coupling_eV": 0.51, "valence_top_at": "near k = (0.02, 0.12, 0.49)", "conduction_bottom_at": "near k = (0.5, 0, −0.67)", "valence_spin_splitting_meV": 19, "valence_spin_splitting_coefficient_α_eV_Å": 0.13, "conduction_spin_splitting_meV": 16}, "ground_state": {"method": "r²SCAN+rVV10", "program": "dft", "energy_above_hull_meV_per_atom": 58, "magnetic_order": "none"}, "notes_on_the_results": {"notes": ["r²SCAN's gap with the coupling, 0.51 eV, is well under HSE06's with spin–orbit coupling, 1.45, which can make the spin splittings many times too large.", "Without the coupling, the conduction edge at the zone-boundary point k = (0, 0, 0.5) has three levels within 102 meV. With it, the second pair of levels there lies 132 meV higher than the first, and the third 169 meV higher. The closest fit to one threefold level has a split-off energy of 121 meV. That doesn't count as a value, since they may be unrelated f levels of Ce.", "Without the coupling, the valence edge isn't a threefold level that lies clear of the other bands, so it gets no split-off energy.", "Spins at the valence edge: the band's two branches lie 19 meV apart. The edge lies 0.073 Å⁻¹ from the zone-boundary point k = (0, 0, 0.5), where time reversal makes them meet, and 4.5 meV higher than the band there. Near that point they part by 2αk, with a linear coefficient α of 0.13 eV Å along [0 1 0], under 0.05 along [2 0 −3], and next to nothing at right angles to both. The spins keep mostly to one axis, roughly along [3 0 2]. Their component along it makes up 91% of their squared length, with each direction of k weighted by its splitting squared. Rashba's pattern makes up 62% of the spins' squared length, with the same weights.", "Spins at the conduction edge: the band's two branches lie 16 meV apart, with their spins along [0 1 0]. The edge is a valley away from the k-points at which time reversal makes them meet, so it has no linear coefficient.", "The remaining notes are on the crystal's structure and ground state.", "At its size, the gap in r²SCAN+rVV10 is typically 20 to 40% too narrow, by our tests, and can be under half the real one.", "Its Ce comes out tetravalent, with no moment, which is doubtful in a compound without N, O, F or Cl: in our tests Ce was trivalent in all 30 such compounds that had a gap and a measured structure, though most of their formulas ask for that. So the real crystal, if it exists, may have moments on Ce, and then a narrower gap or none, whatever the method's usual error."]}, "run_times": {"this_property": ["r²SCAN single point, 2 runs (11 atoms): 22 s (3×3×3 k-mesh) and 27 s (100 k-points) on 4 vCPUs (Intel Xeon).", "r²SCAN single point with band energies (11 atoms, 60 k-points, bands at 116 k-points): 27 s on 16 vCPUs (Intel Xeon).", "r²SCAN single point with band energies (11 atoms, 60 k-points, bands at 15 k-points): 25 s on 4 vCPUs (Intel Xeon).", "r²SCAN+SOC single point with band energies (11 atoms, 45 k-points, with a search for the band edges over many further k-points): 79 s on 16 vCPUs (Intel Xeon).", "Together these used 33 vCPU-minutes."]}}